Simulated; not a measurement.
{"material": "amorphous SiO₂/largely crystalline HfO₂ with an oxide layer of 75% Sc and 25% Y", "family": "dipole layers between amorphous silica and largely crystalline hafnia", "design": {"dopant": "Y", "codopant": "Sc", "share": 75}, "added_cations_1e14_per_cm2": {"Sc": 5.44, "Y": 1.81}, "method": "Learned potentials made this structure. NEP89 quenched the two films, and PET-MAD relaxed them, and then, with every mass set to 25 u, melted the middle of the stack at 5000 K, held it at 3200 K for 4.5 ps, cooled it to 1400 K in 9 ps and then to 100 K, and relaxed it. r²SCAN at 500 eV (PAW, Γ point, dipole correction) then relaxed it for up to 12 steps, towards 0.12 eV/Å. Atoms tagged 0 stayed where the potentials put them, and those tagged 2 moved as one body. The undoped stacks' and crystalline oxides' values were calculated beforehand in the DFT code, with the same PAW files. A threshold shift is the vacuum step of a blank, which is the same stack with a layer of HfO₂, less this stack's.", "check_against_measurements": "This method missed its check: for six elements, differences between mean shifts were 0.32 V off, where 0.25 was allowed and predicting no change gives 0.44. That supports a large change's direction, and not its size. The other quantities are unchecked. Measured with Sc alone, in other stacks: −0.05 V for a whole film of its oxide, with fixed charge taken out (Adachi et al., ECS Transactions 11(4), 157, 2007). Measured with Y alone, in other stacks: −0.14 V for 0.1 nm of its oxide, and −0.22 V for 0.7 nm (Zheng et al., IEEE Transactions on Electron Devices, 2022).", "limits": "There is no silicon channel, gate metal or fixed charge, and the layer was put at the interface by hand. The potentials have no explicit long-range electrostatics. PET-MAD's energies favour large dipoles more than r²SCAN's do, so it probably exaggerates differences between layers. The slab's free faces can set its gap. The melt's height is fixed by an assumed volume for each oxide, which the added thickness mostly repeats.", "note": "This is one small glass. Its step scatters from glass to glass by 0.6 to 1.2 V, depending on the layer, so only the mean of many is a prediction. A state's shares are as the DFT code divides it among the atoms, and another division would give other shares.", "zero_of_the_shifts": "The blank only adds HfO₂ to HfO₂, which should shift nothing, yet its vacuum step lies 0.26 ± 0.05 V from that of the stack with no layer, for an unknown cause. So the zero of these shifts is unsure by about that much, and those from the blank were mostly more negative than the measured ones. This layer's mean shift is negative from the blank and positive from the stack with no layer, so the calculation doesn't show which way it moves a threshold.", "threshold_shift_of_all_cells_V": {"mean": -0.136, "standard_error": 0.066, "cells": 128, "mean_from_the_stack_with_no_layer": 0.129}, "r2SCAN": {"vacuum_step_hafnia_less_silica_eV": -1.942, "slab_gap_eV": 4.372, "highest_filled_state_shares": {"O": 0.96, "Si": 0.03, "Hf": 0.0, "Sc": 0.01, "Y": 0.0}, "lowest_empty_state_shares": {"O": 0.4, "Si": 0.0, "Hf": 0.59, "Sc": 0.01, "Y": 0.0}, "threshold_shift_V": 0.265, "largest_force_left_eV_per_angstrom": 0.1, "dopants": {"Sc": {"effective_coordination_number": 4.37, "oxygen_bond_angstrom": 2.045, "share_of_its_oxygens_on_Si": 0.54, "share_of_its_oxygens_on_Hf": 0.42}, "Y": {"effective_coordination_number": 4.8, "oxygen_bond_angstrom": 2.217, "share_of_its_oxygens_on_Si": 0.56, "share_of_its_oxygens_on_Hf": 0.33}}, "Si_O_Si_bridges": 39, "oxygens_on_one_Si": 18, "O_O_bonds": 0}, "structure_from_the_learned_potentials": {"cell_angstrom": [10.5, 10.5, 29.0], "elements": "O O O O Si O O Si Si Si O O Si O O O O Si Si O O O O O Si Si O Si O O O O O Si Si Si O Si Si Si Si O O O O O O Si O O O O O O O O O O Si Si Si O O Si O O Si O O O Si O O O Hf O O Hf O O O Hf O O Hf O Hf Hf O O O O Hf Hf Hf O O O Hf Hf O O O O O O O Hf Hf Hf Hf O O Hf Hf O O O O Hf O O Hf Hf O Hf O Hf O O O Hf O O O O O O Hf O O O O O Sc O O Sc Y O O O O O Sc O O Y O Sc O O Sc Sc", "tags": "01001011111001110110111010011010100000000111001001101010000100000110111021211212122221222112111221122222221111111222111112112112121212122222121111111111111111111111", "positions_angstrom": [[6.782, 2.084, 7.538], [8.932, 8.571, 10.678], [2.41, 1.189, 8.335], [6.141, 0.869, 5.298], [1.23, 5.853, 12.606], [6.708, 7.78, 6.567], [6.318, 10.319, 11.875], [0.068, 2.039, 10.975], [10.416, 5.032, 9.875], [10.268, 9.821, 16.367], [9.913, 5.503, 16.143], [4.824, 8.987, 5.419], [7.979, 6.825, 6.985], [3.918, 3.747, 10.166], [5.034, 7.605, 12.242], [1.03, 5.578, 10.982], [10.348, 5.186, 8.22], [2.494, 0.428, 9.769], [8.374, 7.261, 9.924], [9.706, 1.882, 7.94], [1.482, 1.288, 10.714], [9.084, 7.425, 14.279], [9.101, 5.864, 10.313], [5.014, 4.557, 7.735], [5.291, 0.86, 11.128], [10.426, 5.354, 6.605], [1.465, 5.712, 6.153], [10.1, 4.483, 14.907], [2.065, 9.402, 9.411], [2.702, 5.34, 8.43], [10.379, 3.426, 10.182], [10.083, 3.88, 6.048], [10.196, 2.078, 12.497], [9.359, 0.531, 8.775], [7.016, 2.098, 5.925], [4.957, 0.007, 6.026], [5.346, 5.989, 5.476], [6.513, 0.741, 8.395], [1.21, 9.049, 8.058], [5.143, 7.518, 6.086], [9.977, 2.309, 6.394], [6.89, 7.064, 10.515], [9.725, 9.701, 13.167], [3.989, 8.932, 14.318], [9.336, 6.486, 6.109], [7.905, 10.429, 8.414], [3.904, 0.275, 10.524], [2.366, 6.455, 7.303], [0.948, 1.643, 6.059], [2.59, 0.481, 16.023], [6.138, 1.332, 9.837], [7.331, 5.355, 7.174], [0.95, 7.463, 12.968], [8.602, 1.874, 5.585], [4.633, 6.234, 9.862], [1.222, 7.476, 7.849], [6.362, 3.542, 5.525], [3.753, 7.246, 6.949], [2.174, 0.802, 6.739], [5.193, 7.891, 13.82], [5.979, 4.816, 6.455], [10.334, 9.829, 8.334], [5.356, 10.391, 7.624], [4.13, 4.898, 9.051], [1.809, 9.721, 6.711], [2.71, 5.306, 13.053], [5.557, 6.451, 11.181], [3.577, 0.885, 5.919], [9.41, 0.936, 10.36], [6.507, 8.783, 14.268], [10.325, 8.317, 13.79], [8.545, 7.534, 8.304], [7.676, 5.554, 21.875], [2.713, 6.79, 16.045], [2.424, 6.673, 22.172], [0.688, 3.246, 15.109], [2.433, 6.899, 20.003], [9.426, 1.421, 22.173], [3.669, 9.169, 17.586], [7.674, 8.08, 21.683], [2.636, 4.179, 19.575], [4.174, 4.089, 23.272], [4.166, 2.833, 21.689], [5.924, 8.046, 23.635], [2.424, 1.424, 22.173], [0.368, 4.647, 18.656], [5.926, 6.672, 22.167], [4.174, 9.338, 23.27], [2.427, 5.239, 23.702], [1.332, 2.05, 17.804], [3.739, 3.315, 14.673], [0.671, 8.079, 21.686], [6.106, 5.666, 18.3], [4.186, 8.155, 19.469], [4.152, 2.896, 19.658], [5.928, 5.237, 23.695], [0.672, 2.83, 21.691], [7.998, 4.547, 18.475], [2.282, 2.512, 15.962], [5.925, 1.422, 22.172], [9.425, 2.794, 23.643], [2.422, 8.046, 23.641], [5.924, 10.486, 23.698], [2.426, 10.488, 23.7], [4.174, 0.307, 21.88], [7.674, 2.83, 21.688], [7.581, 6.99, 17.631], [9.453, 5.942, 18.053], [7.587, 2.861, 19.54], [0.815, 2.938, 19.543], [2.224, 5.767, 18.259], [5.738, 4.105, 19.499], [5.943, 1.609, 20.04], [0.674, 9.335, 23.27], [7.675, 9.334, 23.269], [9.425, 10.484, 23.7], [5.915, 9.324, 19.082], [9.35, 9.447, 19.621], [10.162, 0.793, 15.818], [2.454, 0.349, 18.264], [2.398, 9.442, 19.739], [7.675, 0.305, 21.881], [3.938, 5.201, 15.417], [2.71, 8.794, 15.852], [9.424, 8.043, 23.638], [0.532, 8.455, 19.585], [2.393, 1.601, 20.073], [7.676, 4.088, 23.268], [5.966, 6.911, 20.014], [9.424, 5.237, 23.697], [5.623, 4.645, 16.538], [0.675, 4.086, 23.275], [4.085, 1.608, 18.113], [5.924, 2.797, 23.64], [5.653, 0.996, 16.078], [0.675, 0.303, 21.88], [0.677, 5.552, 21.882], [2.423, 2.797, 23.645], [9.427, 6.671, 22.168], [4.166, 8.082, 21.686], [9.462, 2.159, 19.948], [4.174, 5.556, 21.881], [7.379, 1.887, 17.829], [7.509, 1.381, 14.183], [8.389, 10.026, 11.751], [5.599, 5.08, 12.044], [4.891, 1.895, 12.322], [7.716, 8.362, 19.624], [5.617, 0.394, 14.053], [2.79, 4.287, 16.891], [4.228, 6.501, 18.19], [9.377, 6.878, 19.95], [8.847, 9.106, 16.559], [5.298, 6.577, 14.738], [7.756, 7.821, 15.592], [0.805, 9.684, 17.64], [8.723, 3.608, 14.858], [6.901, 2.814, 15.91], [0.055, 5.121, 13.487], [9.446, 1.729, 14.254], [0.656, 8.883, 15.197], [0.68, 7.129, 18.035], [4.099, 3.86, 12.131], [5.838, 0.564, 18.017]]}, "structure_after_r2SCAN": {"cell_angstrom": [10.5, 10.5, 29.0], "elements": "O O O O Si O O Si Si Si O O Si O O O O Si Si O O O O O Si Si O Si O O O O O Si Si Si O Si Si Si Si O O O O O O Si O O O O O O O O O O Si Si Si O O Si O O Si O O O Si O O O Hf O O Hf O O O Hf O O Hf O Hf Hf O O O O Hf Hf Hf O O O Hf Hf O O O O O O O Hf Hf Hf Hf O O Hf Hf O O O O Hf O O Hf Hf O Hf O Hf O O O Hf O O O O O O Hf O O O O O Sc O O Sc Y O O O O O Sc O O Y O Sc O O Sc Sc", "tags": "01001011111001110110111010011010100000000111001001101010000100000110111021211212122221222112111221122222221111111222111112112112121212122222121111111111111111111111", "positions_angstrom": [[6.782, 2.084, 7.538], [8.628, 8.608, 10.742], [2.41, 1.189, 8.335], [6.141, 0.869, 5.298], [1.483, 5.937, 12.435], [6.708, 7.78, 6.567], [6.156, 10.193, 11.734], [0.139, 2.088, 10.887], [10.634, 5.083, 9.84], [10.6, 9.872, 16.067], [9.961, 5.503, 15.736], [4.824, 8.987, 5.419], [7.979, 6.825, 6.985], [3.935, 3.694, 10.102], [5.364, 7.548, 12.061], [1.399, 5.512, 10.851], [10.348, 5.186, 8.22], [2.477, 0.388, 9.729], [8.463, 7.238, 9.922], [9.706, 1.882, 7.94], [1.51, 1.255, 10.671], [9.376, 7.564, 13.906], [9.542, 6.128, 10.392], [5.014, 4.557, 7.735], [5.245, 0.808, 11.01], [10.426, 5.354, 6.605], [1.465, 5.712, 6.153], [10.332, 4.433, 14.567], [2.057, 9.36, 9.408], [2.702, 5.34, 8.43], [10.485, 3.482, 10.1], [10.083, 3.88, 6.048], [10.555, 2.331, 12.432], [9.359, 0.531, 8.775], [7.016, 2.098, 5.925], [4.957, 0.007, 6.026], [5.346, 5.989, 5.476], [6.513, 0.741, 8.395], [1.21, 9.049, 8.058], [5.143, 7.518, 6.086], [9.977, 2.309, 6.394], [7.084, 6.522, 10.346], [10.037, 9.9, 12.945], [4.344, 8.98, 14.047], [9.336, 6.486, 6.109], [7.905, 10.429, 8.414], [3.894, 0.209, 10.425], [2.366, 6.455, 7.303], [0.948, 1.643, 6.059], [3.024, 0.547, 15.601], [6.143, 1.373, 9.815], [7.331, 5.355, 7.174], [1.23, 7.57, 12.665], [8.602, 1.874, 5.585], [4.639, 6.188, 9.901], [1.222, 7.476, 7.849], [6.362, 3.542, 5.525], [3.753, 7.246, 6.949], [2.174, 0.802, 6.739], [5.582, 7.977, 13.578], [5.979, 4.816, 6.455], [10.334, 9.829, 8.334], [5.356, 10.391, 7.624], [4.13, 4.898, 9.051], [1.809, 9.721, 6.711], [2.939, 5.439, 13.05], [5.71, 6.265, 11.112], [3.577, 0.885, 5.919], [9.431, 0.997, 10.364], [6.901, 8.903, 13.904], [10.62, 8.466, 13.462], [8.545, 7.534, 8.304], [8.081, 5.615, 21.47], [3.054, 6.847, 15.7], [2.829, 6.734, 21.767], [1.083, 3.437, 14.898], [2.805, 6.957, 19.593], [9.831, 1.482, 21.768], [4.033, 9.203, 17.214], [8.079, 8.141, 21.278], [3.018, 4.23, 19.172], [4.579, 4.15, 22.867], [4.571, 2.894, 21.284], [6.33, 8.107, 23.23], [2.829, 1.485, 21.768], [0.763, 4.678, 18.174], [6.331, 6.732, 21.762], [4.579, 9.399, 22.865], [2.832, 5.3, 23.297], [1.744, 2.083, 17.437], [4.101, 3.347, 14.314], [1.076, 8.14, 21.281], [6.483, 5.713, 17.9], [4.596, 8.205, 19.072], [4.543, 2.957, 19.257], [6.333, 5.298, 23.291], [1.078, 2.891, 21.286], [8.39, 4.661, 18.198], [2.647, 2.594, 15.618], [6.33, 1.483, 21.767], [9.83, 2.855, 23.239], [2.827, 8.107, 23.236], [6.33, 10.547, 23.294], [2.831, 10.549, 23.295], [4.579, 0.368, 21.475], [8.079, 2.891, 21.283], [7.952, 7.061, 17.301], [9.832, 5.998, 17.661], [7.997, 2.953, 19.162], [1.21, 3.005, 19.136], [2.616, 5.822, 17.858], [6.113, 4.162, 19.104], [6.35, 1.671, 19.642], [1.079, 9.396, 22.866], [8.08, 9.395, 22.864], [9.83, 10.545, 23.295], [6.318, 9.38, 18.69], [9.768, 9.492, 19.208], [10.465, 0.865, 15.585], [2.875, 0.402, 17.904], [2.804, 9.505, 19.38], [8.08, 0.366, 21.477], [4.253, 5.315, 14.978], [3.003, 8.851, 15.535], [9.829, 8.104, 23.233], [0.942, 8.489, 19.187], [2.799, 1.662, 19.679], [8.081, 4.149, 22.864], [6.36, 6.972, 19.624], [9.829, 5.298, 23.293], [6.018, 4.693, 16.159], [1.08, 4.147, 22.87], [4.509, 1.645, 17.726], [6.329, 2.858, 23.235], [6.161, 1.052, 15.763], [1.08, 0.364, 21.476], [1.082, 5.613, 21.477], [2.828, 2.858, 23.24], [9.832, 6.732, 21.764], [4.571, 8.143, 21.281], [9.865, 2.225, 19.553], [4.579, 5.617, 21.476], [7.793, 2.025, 17.447], [7.779, 1.095, 13.462], [8.2, 10.049, 11.934], [5.64, 4.963, 12.08], [4.887, 1.847, 12.201], [8.125, 8.397, 19.208], [5.655, 0.45, 13.842], [3.27, 4.352, 16.519], [4.618, 6.567, 17.808], [9.804, 6.937, 19.567], [9.197, 9.126, 16.26], [5.736, 6.748, 14.609], [8.082, 7.835, 15.266], [1.236, 9.718, 17.258], [9.047, 3.424, 14.507], [7.216, 2.932, 15.552], [0.257, 5.2, 13.213], [9.671, 1.458, 13.881], [0.966, 8.961, 14.874], [1.059, 7.172, 17.603], [4.115, 3.767, 12.056], [6.307, 0.648, 17.701]]}, "run_times": ["melt and quench of 2 cells with the learned potential PET-MAD, 64 runs (164 atoms): 3,015 to 5,520 s each on 4 vCPUs (AMD EPYC, Intel Xeon).", "r²SCAN relaxation, 128 runs (164 atoms): 101 to 997 s each on 16 vCPUs (AMD EPYC, Intel Xeon).", "HSE06 single point, 4 runs (164 atoms): 421 to 898 s each on 16 vCPUs (AMD EPYC, Intel Xeon)."]}